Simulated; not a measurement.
{"formula": "Ba2PdUS6", "space_group": "C2/m", "property": "spin–orbit splittings at the band edges", "method": {"name": "r²SCAN with spin–orbit coupling", "program": "dft", "known_error": "In our tests on 11 semiconductors with no atom heavier than tellurium, r²SCAN's split-off energies were typically 5% under the measured ones (in Carrier and Wei, arXiv:cond-mat/0403409), while its gaps are usually too narrow, and its spin splittings have had only one test against measurement (Sakano et al., arXiv:1205.3005)."}, "notes": ["The bands, and so the gap, were made self-consistent with spin–orbit coupling, with no atom moved.", "The crystal has an inversion, which with time reversal keeps every level twofold, so no band's spins are split.", "Coordinates of k are in the reciprocal axes of the conventional cell.", "The remaining notes are on the crystal's structure and ground state.", "With spin–orbit coupling a gap in r²SCAN+rVV10 is usually too narrow, so it needn't be nearer the real one than the gap without."], "caution": "The crystal's structure or ground state is in some doubt; see the notes after the results.", "values": {"r²SCAN_gap_without_the_coupling_eV": 0.54, "r²SCAN_gap_with_the_coupling_eV": 0.44, "valence_top_at": "zone-boundary point k = (0, 0, 0.5)", "conduction_bottom_at": "near k = (0.67, 0.06, −0.5)", "valence_spin_splitting_meV": 0, "valence_spin_splitting_coefficient_α_eV_Å": 0, "conduction_spin_splitting_meV": 0, "conduction_spin_splitting_coefficient_α_eV_Å": 0}, "structure": {"cell": {"a": 12.768, "b": 6.751, "c": 6.924, "beta": 124.03}, "sites": [["Ba", "4i", 0.2564, 0, 0.7397], ["Pd", "2a", 0, 0, 0], ["U", "2d", 0, 0.5, 0.5], ["S", "4i", 0.2688, 0, 0.2015], ["S", "8j", 0.0364, 0.2388, 0.2768]], "relaxed_in": "r²SCAN+rVV10", "starting_structure": "a calculated one from the Alexandria database"}, "ground_state": {"method": "r²SCAN+rVV10", "program": "dft", "energy_above_hull_meV_per_atom": 63, "magnetic_order": "none"}, "notes_on_the_results": {"notes": ["Without the coupling, neither edge is a threefold level that lies clear of the other bands, so no split-off energy is given.", "The remaining notes are on the crystal's structure and ground state.", "At its size, the gap in r²SCAN+rVV10 is typically 20 to 40% too narrow, by our tests, and can be under half the real one."]}, "run_times": {"this_property": ["r²SCAN single point, 2 runs (10 atoms): 7 s (48 k-points) and 21 s (180 k-points) on 4 vCPUs.", "r²SCAN single point with band energies (10 atoms, 120 k-points, bands at 156 k-points): 18 s on 16 vCPUs (Intel Xeon).", "r²SCAN single point with band energies, 2 runs (10 atoms, 120 k-points): 17 s (bands at 20 k-points) and 19 s (bands at 31 k-points) on 4 vCPUs (Intel Xeon).", "r²SCAN+SOC single point with band energies (10 atoms, 72 k-points, with a search for the band edges over many further k-points): 28 s on 16 vCPUs (Intel Xeon).", "Together these used 17 vCPU-minutes."]}}